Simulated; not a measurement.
{"formula": "Li2CdSnS4", "space_group": "Pmn2_1", "property": "point defect", "of": {"defect": "Sn on Li's site"}, "method": {"name": "HSE06 supercell at one k-point, with the atoms held where r²SCAN left them after a search in PBEsol, and corrected for its size", "program": "VASP 6.6.1, with our DFT code for the band gap and the permittivities, and pydefect 0.10.1 for the correction"}, "notes": ["Charges from +3 to −1 were calculated, in a supercell of 48 atoms whose images lie 9.6 Å apart. There, at one mean-value k-point, away from Γ, VASP relaxed 19 defect structures with PBEsol, and then, with r²SCAN, the best at each charge that the defect held. A relaxation stops, often at its first step in the second functional, once it is predicted to gain under 4 meV more in the first or 8 meV in the second, and that gain is counted. One that runs out of steps may have up to 50 meV left. The size correction (after Kumagai and Oba) uses a static permittivity of 6.5 to 8.2 by axis.", "Only the nearest neighbours are listed, so longer bonds may be left out.", "The remaining notes are on the crystal's structure and ground state.", "The gap in r²SCAN is typically 20 to 30% too narrow, by our tests."], "caution": "Some of these results are doubtful; see the notes after them.", "structure": {"cell": {"a": 8, "b": 6.988, "c": 6.536}, "sites": [["Li", "4b", 0.2482, 0.1684, 0], ["Cd", "2a", 0, 0.3419, 0.5], ["Sn", "2a", 0, 0.6698, 0.9977], ["S", "2a", 0, 0.3424, 0.1089], ["S", "2a", 0, 0.6847, 0.63], ["S", "4b", 0.2408, 0.8375, 0.1257]], "relaxed_in": "r²SCAN", "starting_structure": "a measured one from the Crystallography Open Database"}, "values": {"host_band_gap_eV": 3.07, "stable_charges": [3, 1, -1], "further_charges_may_be_stable": true, "transition_levels": [{"charges": "+3/+1", "above_valence_band_eV": 1.06, "below_conduction_band_eV": 2.01}, {"charges": "+1/-1", "above_valence_band_eV": 2.7, "below_conduction_band_eV": 0.36}]}, "ground_state": {"method": "r²SCAN", "program": "our DFT code", "energy_above_hull_meV_per_atom": 0, "magnetic_order": "none"}, "notes_on_the_results": {"notes": ["VASP then ran HSE06 on five of the defect's structures and on the perfect cell, with the atoms held. Those are the states that were stable in r²SCAN or might become so, and the hybrid hasn't tested any other charge. The valence-band top is the perfect cell's highest level, moved by r²SCAN's step from its k-point to the true top, and the gap of 3.1 eV is HSE06's by our DFT code. These values leave out spin–orbit coupling, which narrows the ground state's gap by 0.02 eV.", "As the Fermi level rises through the gap, the defect's charge goes from +3 to +1, then −1. (+3/+1) lies 1.06 eV above the valence-band top and 2.01 eV below the conduction-band bottom. It takes more than one electron at once, but there the charge +2 lies 0.01 eV higher, so near that a negative U isn't shown. (+1/−1) lies 2.70 eV above the valence-band top and 0.36 eV below the conduction-band bottom. It takes more than one electron at once (negative U), and there the charge 0 lies 0.17 eV higher.", "Counting from the valence-band top, the study from r²SCAN's energies, in the same gap, has (+3/+2) at 0.99 eV; (+2/+1) at 1.08 eV; (+1/−1) at 2.62 eV.", "At a charge of +3, it has 4 S at 2.42 Å, where Li had 4 S at 2.42 to 2.45 Å. At a charge of +1, it has 4 S at 2.66 to 2.84 Å, where Li had 4 S at 2.42 to 2.45 Å, and lies 0.4 Å off the site. At a charge of −1, it has 4 S at 2.55 to 2.86 Å, where Li had 4 S at 2.42 to 2.45 Å, and lies 1.0 Å off the site, and 2 S atoms have moved 0.8 to 0.9 Å off their sites.", "HSE06 often makes so wide a gap too narrow, by a few tenths of an eV or, in the widest, by over 2 eV, so levels may lie further from one edge or both than is given, and one just inside the true gap may be missed."], "on_the_method": {"known_error": "This sort of defect wasn't checked systematically, but donors' levels deeper than 0.1 eV were 0.3 eV from measured ones on average, and anion vacancies' 0.5 eV."}}, "run_times": {"this_property": ["Our DFT code, r²SCAN single point (16 atoms, 36 k-points): 12 s on 4 vCPUs (Intel Xeon 6975P-C).", "Our DFT code, HSE06 single point (16 atoms, 36 k-points): 82 s on 16 vCPUs (AMD EPYC).", "Our DFT code, r²SCAN single point with band energies (16 atoms, 54 k-points, bands at 4 k-points): 20 s on 4 vCPUs (AMD EPYC).", "Our DFT code, r²SCAN DFPT Γ-point phonons, permittivity and Born charges with their ground state (16 atoms, 48 k-points, further k-points of its own for the field's response): 93 s on 16 vCPUs (Intel Xeon).", "pydefect, finite-size charge corrections, 24 runs: 2 to 3 s each on 4 vCPUs (Intel Xeon), summing to 50 s.", "Its runs, timed or not, include those on the perfect crystal, and the semilocal search for the defect's structures."]}}